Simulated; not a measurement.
{"formula": "InSe", "space_group": "R3m", "property": "a dopant's or impurity's charge states, levels and formation energy", "of": {"defect": "interstitial O"}, "series": ["Guests between the atoms in InSe (R3m)", "O between the atoms in different crystals"], "results": {"r²SCAN+rVV10": {"method": {"name": "r²SCAN+rVV10 supercell at one k-point, searched from several starting structures in PBEsol, corrected for its size, and set against HSE06's band edges, with the energies of the states that are stable or nearly so from a larger supercell of 128 atoms at four k-points", "program": "VASP 6.6.1 for the supercells and the alignment of the band edges, and our DFT code for the host's permittivities, gap in HSE06 and competing phases, with our own scripts for the search, the relaxations and the size correction", "known_error": "As it's run here, against 10 measured levels of interstitials (all in Si or Ge), this method was 0.08 eV off on average, or 7% of the gap (18% at worst), where guessing mid-gap is 27% off. Any that it didn't find in the gap (2) count as at its edge. That passed our mark. The tests of the method as it's run here weren't blind: the calculation, and our rules for which values count, were refined after results on those cases had been seen, though nothing was fitted to them. Formation energies were checked only for 8 interstitial 3d metals in Si, and were 0.43 eV (16%) from measured ones on average, and mostly too low.", "formation_energies": "They are VASP's, all raised by 0.04 eV, which is our DFT code's difference from it on single points at a charge of 0, each with its own elements. That is because VASP's PAW files here are lighter."}, "values": {"host_band_gap_in_HSE06_eV": 1.16, "stable_charges": [0], "further_charges_may_be_stable": true, "transition_levels": [], "formation_energy_with_fermi_level_at_valence_band_top_eV": {"0": 0.99, "-1": 3.08, "-2": 3.54}, "formation_energy_with_fermi_level_in_mid_gap_eV": 0.99, "growth_for_these_energies": {"favours_the_defect": "most", "chemical_potentials_from_elements_at_0_K_eV": {"O": -2.82}, "in_equilibrium_with": ["solid In₂Se₃ (structure from our own calculations)", "solid In₂O₃ from the Materials Project"]}}, "bader_charges": {"method": "Bader's partition of r²SCAN+rVV10's density in our DFT code, on VASP's structures and spins, in units of e. They are usually much smaller than formal charges.", "by_the_cell's_charge": {"0": {"guest": -1.27, "nearest_neighbours": [{"element": "In", "count": 2, "mean_charge": 1.33, "in_the_perfect_crystal": 0.77}]}}}, "second_code": {"method": "Our DFT code repeated the stable states in r²SCAN+rVV10 as single points on VASP's structures and spins, with its own PAW files and its own energies of the elements. It then searched each for a lower electronic state, with the spin free and the atoms held. The structures, the band edges, any change in a larger supercell and any hydrogen-like estimate are taken from the first calculation, so those aren't checked.", "formation_energy_from_the_elements_in_mid_gap": {"VASP_eV": -1.87, "dft_eV": -1.83, "difference_as_percent": 2.4}, "search_by_charge": {"0": "It found no state more than 0.05 eV lower."}}}, "HSE06": {"method": {"name": "HSE06 supercell at one k-point, with the atoms relaxed from where r²SCAN+rVV10 left them after a search in PBEsol, and corrected for its size, with r²SCAN+rVV10's changes of energy in a larger supercell of 128 atoms at four k-points", "program": "Our DFT code, after the semilocal runs in VASP 6.6.1, with our own scripts for the search, the relaxations and the size correction", "known_error": "As it's run here, against 9 measured levels of interstitials (all in Si or Ge), this method was 0.13 eV off on average, or 12% of the gap (28% at worst), where guessing mid-gap is 26% off. Any that it didn't find in the gap (2) count as at its edge. That missed our pass mark, since it lacked over a fifth of the levels. It gave no value for 1 more. The tests of the method as it's run here weren't blind: the calculation, and our rules for which values count, were refined after results on those cases had been seen, though nothing was fitted to them."}, "values": {"host_band_gap_eV": 1.15, "stable_charges": [0], "further_charges_may_be_stable": true, "transition_levels": []}}, "DD-RSH-CAM": {"method": {"name": "DD-RSH-CAM supercell at one k-point, with the atoms relaxed from where r²SCAN+rVV10 left them after a search in PBEsol, and corrected for its size, with r²SCAN+rVV10's changes of energy in a larger supercell of 128 atoms at four k-points", "program": "Our DFT code, after the semilocal runs in VASP 6.6.1, with our own scripts for the search, the relaxations and the size correction", "known_error": "As it's run here, against 9 measured levels of interstitials (all in Si or Ge), this method was 0.23 eV off on average, or 20% of the gap (54% at worst), and mostly too high, where guessing mid-gap is 26% off. Any that it didn't find in the gap (2) count as at its edge. That missed our pass mark, since it lacked over a fifth of the levels. It gave no value for 1 more. The tests of the method as it's run here weren't blind: the calculation, and our rules for which values count, were refined after results on those cases had been seen, though nothing was fitted to them."}, "values": {"host_band_gap_eV": 1.45, "stable_charges": [0], "further_charges_may_be_stable": true, "transition_levels": []}}}, "agreement": "The functionals r²SCAN+rVV10, HSE06 and DD-RSH-CAM agree that this defect stays neutral, with no donor or acceptor level. Further charges may be stable in each. These results aren't independent: the hybrids start from r²SCAN+rVV10's structures and spins, or from each other's, and try no other charge, and r²SCAN+rVV10 takes HSE06's band edges.", "formation_energy_from_the_elements_in_mid_gap": {"about": "The guest comes from its element at 0 K, and any atom that it replaces returns to its own, so no compound limits their chemical potentials. The Fermi level is in the middle of HSE06's gap, and each method has its own lowest charge there. The elements have r²SCAN's structures and magnetic orders in each method, but for weak moments and moves worth under 0.05 eV, and any change that r²SCAN found in a larger supercell is added in each. Unless it's noted otherwise, the r²SCAN and rev-vdW-DF2 values are VASP's, shifted by our DFT code's difference from it on single points in r²SCAN. The HSE06 value comes from the same code and supercells as its levels, with no dispersion forces. The rev-vdW-DF2 value comes from single points in VASP on r²SCAN's structures and spins, at each charge within 0.5 eV of the lowest in r²SCAN. HSE06's and rev-vdW-DF2's formation energies haven't been checked against measurements.", "r²SCAN+rVV10": {"program": "VASP, shifted towards our DFT code", "charge": 0, "energy_eV": -1.83}, "HSE06": {"program": "our DFT code", "charge": 0, "energy_eV": -1.48, "by_charge_with_fermi_level_at_valence_band_top_eV": {"0": -1.48}}, "rev-vdW-DF2": {"program": "VASP, shifted towards our DFT code", "charge": 0, "energy_eV": -1.68}, "agreement": {"on_the_sign": "they agree", "spread_eV": 0.35, "spread_as_percent_of_the_mean_size": 21}}, "explaining_quantities": {"about": "These are for the first supercell, and the charges that came out stable, except those whose energy is only an estimate. Each functional relaxes from the last one's structure, and stops once it's predicted to gain under 8 meV more (16 in r²SCAN, after its first step), so distances may be a few hundredths of an Å off its own minimum, or still the last one's. One k-point can split bonds that should be equal, by as much as 6% for a soft centre in a narrow gap, and so a splitting of that size doesn't show a real distortion. A guest's move off its site may be false too. Orbitals are Kohn–Sham ones at the supercell's one k-point, which misses the band edges, and count from that functional's own valence-band top with no correction for the cell's charge, so they aren't transition levels. The nearest atoms needn't all be bonded.", "host_band_edges_on_r²SCAN+rVV10's_structure_with_the_mean_potentials_aligned": {"r²SCAN+rVV10": {"valence_band_top_eV": 0.0, "conduction_band_bottom_eV": 0.79}, "HSE06": {"valence_band_top_eV": -0.2, "conduction_band_bottom_eV": 0.96}}, "host_static_permittivity_in_r²SCAN_principal_values": [7.6, 10.7, 10.7], "r²SCAN+rVV10": {"moments_and_shares": "within VASP's atomic spheres", "by_charge": {"0": {"nearest_atoms_Å": {"In": [2.03, 2.03, 3.3, 3.39]}, "largest_move_of_a_host_atom_Å": 0.53, "the_cell's_moment_μB": 0, "highest_filled_orbital": {"eV": -0.19, "percent_on_the_guest": 1}, "lowest_empty_orbital": {"eV": 1.6, "percent_on_the_guest": 0}}}}, "HSE06": {"moments_and_shares": "Hirshfeld's and Voronoi's, in our DFT code", "by_charge": {"0": {"nearest_atoms_Å": {"In": [2.0, 2.0, 3.37, 3.44]}, "largest_move_of_a_host_atom_Å": 0.52, "the_cell's_moment_μB": 0, "highest_filled_orbital": {"eV": -0.22, "percent_on_the_guest": 1}, "lowest_empty_orbital": {"eV": 2.01, "percent_on_the_guest": 0}}}}, "DD-RSH-CAM": {"moments_and_shares": "Hirshfeld's and Voronoi's, in our DFT code", "by_charge": {"0": {"nearest_atoms_Å": {"In": [1.97, 1.97, 3.39, 3.46]}, "largest_move_of_a_host_atom_Å": 0.49, "the_cell's_moment_μB": 0, "highest_filled_orbital": {"eV": -0.25, "percent_on_the_guest": 0}, "lowest_empty_orbital": {"eV": 2.31, "percent_on_the_guest": 0}}}}}, "structure": {"host": {"relaxed_in": "r²SCAN+rVV10", "relaxed_by": "our DFT code", "cell": {"a": 4.019, "c": 25.252}, "sites": [["In", "3a", 0, 0, 0], ["In", "3a", 0, 0, 0.1103], ["Se", "3a", 0, 0, 0.2832], ["Se", "3a", 0, 0, 0.4938]], "starting_structure": "a calculated one from the Materials Project"}, "defect_in_r²SCAN+rVV10": {"supercell_vectors_Å": [[-8.038, 2.32, -8.417], [-2.01, -8.122, -8.417], [-10.048, 1.16, 8.417]], "the_16_nearest_atoms_from_the_guest_by_charge_Å": {"0": [["In", -0.15, 0.8, -1.86], ["In", -0.14, 0.81, 1.86], ["In", 1.84, -2.41, 1.31], ["In", 1.86, -2.44, -1.45], ["Se", 2.02, -0.27, 2.86], ["Se", 1.98, -0.24, -2.93], ["In", -2.19, -2.47, 1.34], ["In", -2.2, -2.47, -1.44], ["Se", -2.32, -0.26, 2.79], ["Se", -2.31, -0.24, -2.87], ["In", 3.82, 0.96, 1.36], ["In", 3.81, 0.96, -1.44], ["Se", -0.16, 3.3, 2.59], ["Se", -0.16, 3.28, -2.64], ["Se", -0.15, -3.63, 2.57], ["In", -4.16, 0.97, 1.34]]}}}, "notes": {"on all the methods": ["Charges from 0 to −2 were calculated, in a supercell of 48 atoms whose images lie 11.9 Å apart. There, at one mean-value k-point, away from Γ, VASP relaxed 50 defect structures with PBEsol, and then, with r²SCAN+rVV10, the best at each charge that the defect held. A relaxation stops, often at its first step in the second functional, once it is predicted to gain under 4 meV more in the first or 8 meV in the second (16 after its first step), and that gain is counted. One that runs out of steps may have up to 50 meV left. The size correction (after Kumagai and Oba) uses a static permittivity of 7.6 to 10.7 by axis. Of the structures in PBEsol, 24 began from random places, at charges of 0 and −2, and two of these came to no usable end. Where PBEsol left other forms near the best there, the lowest few were relaxed in r²SCAN+rVV10 too. Last, four in PBEsol began from the best structure of a nearby charge. That stage found no clearly lower state that is counted.", "No run was made at a positive charge, since the search stops where PBEsol shows no level of the defect's own for more holes, so such a state isn't ruled out.", "Only its likeliest places and some random ones were calculated, so a lower one may have been missed.", "A guest that takes a host atom's site, and leaves that atom between the others, can count as this defect too, but the search often misses such forms. The values aren't compared with those of the two as separate defects, which may cost less.", "Only the nearest neighbours are listed, so longer bonds may be left out.", "Every value leaves out spin–orbit coupling, which in r²SCAN+rVV10 narrows the host's gap by 0.02 eV (3%).", "The host was relaxed with its symmetry kept. On a coarser k-mesh that both codes took, VASP's gap with the supercell's PAW files differs from our DFT code's in HSE06 by −0.017 eV (−1.5%), and in DD-RSH-CAM by −0.008 eV (−0.5%).", "DD-RSH-CAM's share of exact exchange comes from the electronic permittivity in r²SCAN, and wasn't made self-consistent. Fitted to the screening in the random-phase approximation on r²SCAN's bands, its inverse range is 1.18 Å⁻¹.", "The search can still miss a lower structure. In 91 settled defects of a random sample, twelve further random starting structures at each charge that they held lowered the least energy at some Fermi level by over 0.1 eV in 11, in r²SCAN's first supercell. The median of those falls was 0.4 eV (17% of the gap), and the largest 1.9 eV. Counting unstable charges too, 27 of 424 states fell by over 0.1 eV. This record's values include no such further random structures.", "To scale any error here, 0.1 eV is 8.7% of this crystal's gap in HSE06. The tests and other runs of ours that the methods' notes cite mostly used earlier builds of the programs."], "on r²SCAN+rVV10": ["Aligned by the mean electrostatic potential, HSE06's valence-band top lies 0.20 eV below r²SCAN+rVV10's, and its conduction-band bottom 0.17 eV above r²SCAN+rVV10's, whose gap is 0.79 eV with the supercell's settings. Unless it is said below, a deep level stays put while those edges move, so its depth changes by that edge's shift.", "With r²SCAN+rVV10, VASP also relaxed the states that are stable or nearly so in a larger supercell, of 128 atoms whose images lie 16.1 Å apart, and corrected them likewise. That changed their energies by +0.01 eV at 0 and +0.10 eV at −2. In that cell they and the perfect crystal were last relaxed with four k-points in place of one, which by itself changed their energies by up to 0.01 eV. The results include those changes, while the structures are the first cell's. Any other charge takes the change of the nearest one that was repeated. Counting from the valence-band top, the first cell alone gave no level in the gap.", "The defect is neutral at every Fermi level, with no level in the gap. No negative state was found to be stable in the gap (though the crossing (0/−2) lies only 0.12 eV inside the conduction band).", "At a charge of 0, it has 2 In at 2.03 Å.", "At a charge of −2 it or the atoms near it can rearrange, but the best such structure that was found misses being stable by 0.24 eV where it comes nearest: it has 3 In at 2.22 Å.", "From its element at 0 K, whatever else that would form, it costs 2.82 eV less.", "O₂ is taken as no richer than at 1000 K and 1 bar, and all else is at 0 K.", "At a charge of −1, where it isn't stable, the last carriers may be the band's own, which only so small a cell holds near the defect.", "The chemical potentials rest on energies at 0 K in r²SCAN+rVV10, by our DFT code, of the elements, the host and any competing phases, each relaxed within its symmetry and searched for lower magnetic states in small cells. Those phases were picked from lists of known and predicted crystals by earlier calculations and learned potentials' estimates, so one may have been missed. Unmeasured cells that seem to be only the host with a little of the guest weren't counted."], "on HSE06": ["Our DFT code then relaxed the perfect cell and three of the defect's structures in HSE06, on the same lattice but without dispersion forces. The perfect cell's atoms moved by up to 0.03 Å, which gained 0.04 eV, and the defect's structures were given the same moves beforehand. The valence-band top and the gap of 1.15 eV are HSE06's by our DFT code for the crystal's own cell, whose atoms were relaxed likewise, but on a k-mesh and with its symmetry kept. That narrowed the gap by 0.01 eV.", "At each structure's end our DFT code searched for a lower electronic state, with the net spin free. The atoms were held in that search, so it can miss a state that is lower only once they have moved. For the states that count it found none more than 0.03 eV lower.", "With r²SCAN+rVV10, VASP also relaxed the states that are stable or nearly so in a larger supercell, of 128 atoms whose images lie 16.1 Å apart, and corrected them likewise. That changed their energies by +0.01 eV at 0 and +0.10 eV at −2. In that cell they and the perfect crystal were last relaxed with four k-points in place of one, which by itself changed their energies by up to 0.01 eV. HSE06 wasn't run in that cell, and its energies at those charges are given the same changes. Any other charge takes the change of the nearest one that was repeated.", "The defect is neutral at every Fermi level, with no level found in the gap. No positive state was found to be stable in the gap. No negative state was found to be stable in the gap (though the crossing (0/−2) lies only 0.27 eV inside the conduction band).", "Counting from the valence-band top, the study from r²SCAN+rVV10's energies, in HSE06's gap of 1.16 eV on r²SCAN's structure, has no level in the gap.", "At a charge of 0, it has 2 In at 2.00 Å.", "At a charge of −2 it can rearrange, but the best such structure that was found misses being stable by 0.54 eV where it comes nearest: it has 3 In at 2.18 Å.", "The defect's own relaxation in HSE06 gained 0.04 eV at 0, 0.04 eV at −1 and 0.04 eV at −2."], "on DD-RSH-CAM": ["Our DFT code then relaxed the perfect cell and three of the defect's structures in DD-RSH-CAM, on the same lattice but without dispersion forces. The perfect cell's atoms moved by up to 0.01 Å, which gained 0.04 eV, and the defect's structures were given the same moves beforehand. The valence-band top and the gap of 1.45 eV are DD-RSH-CAM's by our DFT code for the crystal's own cell, whose atoms were relaxed likewise, but on a k-mesh and with its symmetry kept. That narrowed the gap by 0.03 eV. DD-RSH-CAM's share of exact exchange falls from 100% at short range to 14% at long range, which is the inverse of the crystal's electronic permittivity, and is half way between at 0.4 Å.", "At each structure's end our DFT code searched for a lower electronic state, with the net spin free. The atoms were held in that search, so it can miss a state that is lower only once they have moved. For the states that count it found none more than 0.03 eV lower.", "With r²SCAN+rVV10, VASP also relaxed the states that are stable or nearly so in a larger supercell, of 128 atoms whose images lie 16.1 Å apart, and corrected them likewise. That changed their energies by +0.01 eV at 0 and +0.10 eV at −2. In that cell they and the perfect crystal were last relaxed with four k-points in place of one, which by itself changed their energies by up to 0.01 eV. DD-RSH-CAM wasn't run in that cell, and its energies at those charges are given the same changes. Any other charge takes the change of the nearest one that was repeated.", "The defect is neutral at every Fermi level, with no level found in the gap. No positive state was found to be stable in the gap. No negative state was found to be stable in the gap (though the crossing (0/−2) lies only 0.08 eV inside the conduction band).", "Counting from the valence-band top, the study from r²SCAN+rVV10's energies, in HSE06's gap of 1.2 eV, has no level in the gap.", "At a charge of 0, it has 2 In at 1.97 Å.", "At a charge of −2 it can rearrange, but the best such structure that was found misses being stable by 0.15 eV where it comes nearest: it has 3 In at 2.15 Å.", "The defect's own relaxation in DD-RSH-CAM gained 0.08 eV at 0, 0.09 eV at −1 and 0.07 eV at −2."]}, "run_times": ["HSE06 single point, with a search for lower states, in our DFT code (48 atoms): 548 s on 8 vCPUs (Intel Xeon).", "HSE06 relaxation, with a search for lower states, in our DFT code, 4 runs (48 to 49 atoms): 447 to 3,875 s each on 8 vCPUs (AMD EPYC, Intel Xeon).", "HSE06 band edges of the host in our DFT code, 2 runs (4 atoms): 20 to 24 s each on 16 vCPUs (AMD EPYC, Intel Xeon).", "HSE06 relaxation of the host's own cell in our DFT code (4 atoms): 19 s on 8 vCPUs (Intel Xeon).", "DD-RSH-CAM single point, with a search for lower states, in our DFT code (48 atoms): 1,152 s on 8 vCPUs (Intel Xeon).", "DD-RSH-CAM relaxation, with a search for lower states, in our DFT code, 4 runs (48 to 49 atoms): 660 to 7,164 s each on 8 vCPUs (AMD EPYC, Intel Xeon).", "DD-RSH-CAM band edges of the host in our DFT code, 2 runs (4 atoms): 30 to 36 s each on 16 vCPUs (AMD EPYC, Intel Xeon).", "DD-RSH-CAM relaxation of the host's own cell in our DFT code (4 atoms): 23 s on 8 vCPUs (Intel Xeon).", "HSE06 single point of a reference in our DFT code (2 atoms): 10 s on 8 vCPUs (AMD EPYC).", "r²SCAN+rVV10 single point, with a search for lower states, in our DFT code, 2 runs (48 to 49 atoms): 100 to 187 s each on 8 vCPUs (Intel Xeon).", "r²SCAN+rVV10 single point of a reference in our DFT code (2 atoms): 19 s on 8 vCPUs (AMD EPYC)."]}